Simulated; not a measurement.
{"formula": "Ba2BiScO6", "space_group": "Fm-3m", "property": "surface energy and band edges", "of": {"face": "(3 1 1)", "terminations": ["Bi, with BaO3 at 0.63 Å beneath it as cut", "BaO3, with Sc at 0.63 Å beneath it as cut"]}, "method": {"name": "r²SCAN on a slab", "program": "dft"}, "notes": ["The cut breaks 24.0 Ba–O (2.96 Å), 5.1 Bi–O (2.09 Å) and 3.4 Sc–O (2.10 Å) bonds per nm², for the two new faces together.", "The slab's two sides differ, so its energy and stress are their means, and any pair of numbers is in the order of the terminations.", "The slab is bare and stoichiometric. A learned potential (PET-OMat) chose its cut.", "The values leave out spin–orbit coupling.", "The remaining notes are on the crystal's structure and ground state.", "The gap in r²SCAN is typically 20 to 30% too narrow, by our tests."], "caution": "Some of these results are doubtful; see the notes after them.", "structure": {"cell": {"a": 8.383}, "sites": [["Ba", "8c", 0.25, 0.25, 0.25], ["Bi", "4a", 0, 0, 0], ["Sc", "4b", 0.5, 0.5, 0.5], ["O", "24e", 0.2499, 0, 0]], "relaxed_in": "r²SCAN", "starting_structure": "a calculated one from the Alexandria database", "slab": {"atoms": 70, "thickness_A": 17.7, "surface_cell": {"a": 5.93, "b": 10.27, "gamma": 106.8}}}, "values": {"mean_surface_energy_J_per_m2": null, "ionisation_energy_eV": null, "electron_affinity_eV": null}, "ground_state": {"method": "r²SCAN", "program": "dft", "energy_above_hull_meV_per_atom": 0, "magnetic_order": "none"}, "notes_on_the_results": {"notes": ["As cut, the slab has an electric field inside, from a polar cut or from charge that passes between its sides, and it wasn't relaxed. Another termination of this face needn't have one. Such a field tilts a slab's levels, and makes its energy depend on its thickness. So its figures are unreliable, and none is given as a value."], "on_the_method": {"known_error": "None applies, since it gives no value."}}, "run_times": {"this_property": ["The learned potential PET-OMat, first guess at the structure, which DFT may not use (10 atoms): 9 s on 4 vCPUs (AMD EPYC).", "The learned potential PET-OMat, screening and relaxations of candidate slabs, 3 runs (at most 128 atoms): from 38 s (1 face) to 6.0 min (8 faces) on 16 vCPUs, summing to 7.6 min.", "r²SCAN single point, 9 runs (cell with vacuum): from 9 s (50 atoms, 16 k-points) to 3.4 min (140 atoms, 8 k-points) on 16 vCPUs, summing to 12 min.", "r²SCAN single point, 9 runs: from 10 s (10 atoms, 96 k-points) to 3.8 min (10 atoms, 1,560 k-points) on 4 vCPUs (Intel Xeon), summing to 7.8 min.", "r²SCAN relaxation in a fixed cell, 6 runs (cell with vacuum): from 7 s (30 atoms, 9 k-points, 5 steps) to 2.4 min (140 atoms, 3 k-points, 8 steps) on 16 vCPUs, summing to 5.3 min.", "r²SCAN single point with band energies, 3 runs (cell with vacuum): from 19 s (50 atoms, 25 k-points, bands at 17 k-points) to 5.5 min (140 atoms, 8 k-points, bands at 13 k-points) on 16 vCPUs, summing to 6.3 min.", "r²SCAN single point with band energies (10 atoms, 4×4×4 k-mesh, bands at 1 k-point): 6 s on 4 vCPUs (Intel Xeon).", "HSE06 single point (10 atoms, 4×4×4 k-mesh): 11 s on 16 vCPUs (AMD EPYC).", "HSE06 single point, 3 runs (cell with vacuum): from 14 s (30 atoms, 9 k-points) to 6.2 min (100 atoms, 3 k-points) on 16 vCPUs, summing to 7.0 min.", "Together these used 11 vCPU-hours.", "These runs were for 4 cuts of its faces together."]}}